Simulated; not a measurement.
{"material": "amorphous Al₀.₆Nd₀.₄O₁.₅ on Si", "family": "amorphous insulators on silicon, germanium and other cubic channels", "design": {"channel": "Si", "host": "Al", "guest": "Nd", "share": 0.4, "nitrogen": 0}, "what": "one periodic stack of amorphous Al₀.₆Nd₀.₄O₁.₅ and Si(001), with two interfaces", "formula": "Al29Nd19O88Si88", "method": "A stack is periodic, with two abrupt interfaces on Si(001), and has no native oxide, interlayer, hydrogen or fixed charge. The insulator has just enough extra anions to take the electrons of the faces' cut bonds. The insulator was melted and quenched between the faces by the learned potential PET-MAD, with every mass set to 25 u, under restraints that keep the channel whole, its back bonds free of anions, the anions apart and the film unpolarised. Then r²SCAN relaxed it for up to about eight steps at one k-point, with the channel's inner planes held, and lined up the two sides by the potentials at their atoms. The insulator's edges are medians over 6 cells of the glass alone, which PET-MAD quenched and r²SCAN relaxed. They are from PBE0 with 1/ε∞ of exact exchange, in one snapshot of PET-MAD's zero-point and 300 K vibrations. The channel's edges are HSE06's at r²SCAN's lattice, with the valence edge raised as spin–orbit coupling raises r²SCAN's. The code is our DFT code, but for the channel's lattice and spin–orbit shift and the glass's ε∞, which are VASP's.", "check_against_measurements": {"summary": "This method failed its check, against internal photoemission from one group on 12 channels and photoemission from seven groups on silicon. Between channels, a change in the insulator's conduction edge over the channel's valence edge was 0.68 eV off (root mean square), where 0.5 was allowed and predicting no change gives 0.70. A change of insulator was 0.69 eV off for electrons, against 0.64, and 0.87 for holes, against 0.92. Without silica, both were about twice as far off as predicting no change. Against internal photoemission, the conduction edges of insulators other than silica lay 0.5 eV too low on silicon, on average, and 0.5 eV too high on germanium. Barriers for holes were 0.7 eV too high on average, and Al₂O₃'s and HfO₂'s on silicon 0.9 to 2.3 eV too high. Nine of the alloy channels weren't compared, SiGe among them. The channel's gap, which the barrier for electrons subtracts, is unchecked, as are the density, the permittivity and the bonds.", "properties": {}}, "known_limit": "Where our DFT code holds a lanthanide's 4f shell in the core, it uses pslibrary's PAW files with an added f projector. That projector was set by agreement with VASP, so a repeat in VASP isn't wholly independent.", "caveats": ["The potential feels no long-range field, and it sets where the ions near the interface end up, and so the interface's dipole. Melting eight pairs again in r²SCAN moved their mean barriers by up to 0.7 eV, and the standard errors leave that out.", "A stack has a gap if r²SCAN gives it over 0.3 eV at its one k-point. The others are averaged in, and the mean is unsound if they are the majority.", "The learned potential treated Nd as La. DFT has Nd with its 4f shell in the core, so the edges leave out any 4f levels.", "By our own rule, a cell is partly crystallised if its cations' strongest Bragg peak is over half a perfect crystal's. Glassy ones have 0.15 to 0.4 of it, and some lie between.", "The hybrid's gaps of these glasses can miss those of real films by about 2 eV either way. Silica's is 9.9 eV against a measured 8.9 (Afanas'ev and Stesmans, 2000)."], "why_null": "On silicon, melts by this potential put the conduction edges of Al₂O₃, AlN and ZrO₂ 0.9 to 1.7 eV below those from internal photoemission, so such melts' barriers are left null where the cations are mostly Al or mostly Zr.", "against_photoemission": "This very pair wasn't compared. In the check's Al₂O₃ on Si, the insulator's conduction edge over the channel's valence edge is 1.37 eV below the median of 4 series of measurements (whose values span 0.6 eV), and the barrier for holes is 1.87 eV above the median of 6 series of measurements (whose values span 1.0 eV). This design may miss by another amount.", "this_stack": {"electron_barrier_ev": null, "hole_barrier_ev": null, "r2scan_gap_at_one_k_point_ev": 1.235}, "mean_of_all_stacks": {"electron_barrier_ev": null, "hole_barrier_ev": null, "percent_with_a_gap": 100.0}, "partly_crystallised": false, "strongest_bragg_peak_of_the_cations": 0.17, "mean_atom_of_the_channel_faces": {"bonds_to_insulator_anions": 2.0, "bonds_to_insulator_cations": 0.0, "bonds_along_the_face": 0.0, "share_with_under_four_bonds": 0.0}, "largest_force_left_ev_angstrom": 0.168, "quench_ps": 13.8, "structure_from_learned_potential": {"lattice_angstrom": [[10.88, 0.0, 0.0], [0.0, 10.88, 0.0], [0.0, 0.0, 31.425]], "sites_fractional": [["Si", 0.9793, 0.9811, 0.4342], ["Si", 0.2754, 0.2734, 0.4301], ["Si", 0.9862, 0.4774, 0.4258], ["Si", 0.2723, 0.7674, 0.4311], ["Si", 0.4657, 0.9888, 0.4379], ["Si", 0.7712, 0.2707, 0.4348], ["Si", 0.4883, 0.4772, 0.4349], ["Si", 0.7698, 0.7731, 0.4401], ["Si", 0.1293, 0.3716, 0.3858], ["Si", 0.3735, 0.1232, 0.3885], ["Si", 0.1241, 0.8747, 0.3905], ["Si", 0.382, 0.6222, 0.3911], ["Si", 0.6288, 0.3742, 0.3903], ["Si", 0.873, 0.1234, 0.3914], ["Si", 0.6216, 0.8793, 0.3969], ["Si", 0.8686, 0.6286, 0.3919], ["Si", 0.999, 0.245, 0.346], ["Si", 0.2469, 1.0, 0.346], ["Si", 0.9988, 0.7482, 0.3474], ["Si", 0.2531, 0.5041, 0.3458], ["Si", 0.5025, 0.2489, 0.3467], ["Si", 0.745, 0.9988, 0.3487], ["Si", 0.505, 0.7525, 0.3487], ["Si", 0.749, 0.5023, 0.3467], ["Si", 0.125, 0.125, 0.3029], ["Si", 0.375, 0.375, 0.3029], ["Si", 0.125, 0.625, 0.3029], ["Si", 0.375, 0.875, 0.3029], ["Si", 0.625, 0.125, 0.3029], ["Si", 0.875, 0.375, 0.3029], ["Si", 0.625, 0.625, 0.3029], ["Si", 0.875, 0.875, 0.3029], ["Si", 0.0, 0.0, 0.2597], ["Si", 0.25, 0.25, 0.2597], ["Si", 0.0, 0.5, 0.2597], ["Si", 0.25, 0.75, 0.2597], ["Si", 0.5, 0.0, 0.2597], ["Si", 0.75, 0.25, 0.2597], ["Si", 0.5, 0.5, 0.2597], ["Si", 0.75, 0.75, 0.2597], ["Si", 0.125, 0.375, 0.2164], ["Si", 0.375, 0.125, 0.2164], ["Si", 0.125, 0.875, 0.2164], ["Si", 0.375, 0.625, 0.2164], ["Si", 0.625, 0.375, 0.2164], ["Si", 0.875, 0.125, 0.2164], ["Si", 0.625, 0.875, 0.2164], ["Si", 0.875, 0.625, 0.2164], ["Si", 0.0, 0.25, 0.1731], ["Si", 0.25, 0.0, 0.1731], ["Si", 0.0, 0.75, 0.1731], ["Si", 0.25, 0.5, 0.1731], ["Si", 0.5, 0.25, 0.1731], ["Si", 0.75, 0.0, 0.1731], ["Si", 0.5, 0.75, 0.1731], ["Si", 0.75, 0.5, 0.1731], ["Si", 0.125, 0.125, 0.1298], ["Si", 0.375, 0.375, 0.1298], ["Si", 0.125, 0.625, 0.1298], ["Si", 0.375, 0.875, 0.1298], ["Si", 0.625, 0.125, 0.1298], ["Si", 0.875, 0.375, 0.1298], ["Si", 0.625, 0.625, 0.1298], ["Si", 0.875, 0.875, 0.1298], ["Si", 0.0001, 0.9992, 0.085], ["Si", 0.2511, 0.2505, 0.0843], ["Si", 0.007, 0.4938, 0.0853], ["Si", 0.2535, 0.7493, 0.0877], ["Si", 0.4999, 0.002, 0.0897], ["Si", 0.7514, 0.2484, 0.0854], ["Si", 0.5036, 0.4983, 0.085], ["Si", 0.7536, 0.7482, 0.0855], ["Si", 0.1327, 0.3726, 0.0365], ["Si", 0.3851, 0.1241, 0.0447], ["Si", 0.139, 0.8809, 0.0444], ["Si", 0.3772, 0.6265, 0.0432], ["Si", 0.6332, 0.3781, 0.0408], ["Si", 0.8701, 0.1177, 0.04], ["Si", 0.6257, 0.8853, 0.0469], ["Si", 0.8843, 0.6225, 0.0432], ["Si", 0.9793, 0.2572, 0.9979], ["Si", 0.2826, 0.9868, 0.9994], ["Si", 0.0326, 0.7357, 0.0053], ["Si", 0.2406, 0.5306, 0.9946], ["Si", 0.5183, 0.2365, 0.0009], ["Si", 0.7129, 0.0197, 0.9962], ["Si", 0.4879, 0.778, 0.0062], ["Si", 0.7852, 0.4791, 0.9978], ["Al", 0.6744, 0.8015, 0.9311], ["Nd", 0.8667, 0.0067, 0.614], ["O", 0.9365, 0.6898, 0.8266], ["O", 0.5716, 0.8421, 0.5544], ["O", 0.2243, 0.0715, 0.55], ["O", 0.2344, 0.0613, 0.9581], ["Al", 0.0668, 0.152, 0.8273], ["Al", 0.499, 0.7363, 0.6512], ["O", 0.178, 0.5023, 0.616], ["Al", 0.5568, 0.3277, 0.8673], ["Al", 0.482, 0.0058, 0.7601], ["O", 0.6917, 0.2393, 0.8673], ["Al", 0.1588, 0.1482, 0.5927], ["Al", 0.7039, 0.7587, 0.5425], ["O", 0.0577, 0.8665, 0.6019], ["O", 0.5051, 0.4649, 0.8946], ["O", 0.5626, 0.4093, 0.8172], ["O", 0.0305, 0.0355, 0.4789], ["O", 0.4427, 0.6354, 0.6138], ["Nd", 0.8213, 0.0819, 0.8847], ["O", 0.1113, 0.8836, 0.7186], ["O", 0.9398, 0.4613, 0.76], ["Nd", 0.3565, 0.0949, 0.8411], ["Al", 0.7461, 0.2645, 0.689], ["Al", 0.22, 0.4781, 0.6674], ["O", 0.1361, 0.349, 0.6857], ["O", 0.2018, 0.3198, 0.9138], ["O", 0.8312, 0.8251, 0.5677], ["Al", 0.5863, 0.8461, 0.8408], ["O", 0.4853, 0.0632, 0.4813], ["Nd", 0.3557, 0.7387, 0.911], ["Nd", 0.8013, 0.349, 0.8113], ["O", 0.1889, 0.5041, 0.8483], ["Nd", 0.0381, 0.2447, 0.5092], ["Nd", 0.0189, 0.7185, 0.7518], ["O", 0.2196, 0.7158, 0.4769], ["O", 0.2888, 0.9054, 0.8754], ["O", 0.8818, 0.3669, 0.9882], ["O", 0.8878, 0.3717, 0.4447], ["Al", 0.964, 0.7976, 0.9126], ["O", 0.4271, 0.6416, 0.8429], ["Al", 0.1795, 0.999, 0.7518], ["O", 0.733, 0.5117, 0.8612], ["O", 0.8198, 0.4032, 0.6764], ["O", 0.1326, 0.984, 0.8072], ["O", 0.385, 0.3695, 0.4448], ["Al", 0.4525, 0.9177, 0.5803], ["Al", 0.3745, 0.3781, 0.9214], ["O", 0.6551, 0.7063, 0.8204], ["O", 0.7362, 0.945, 0.9502], ["Nd", 0.4016, 0.199, 0.5295], ["O", 0.9086, 0.1248, 0.8122], ["Al", 0.5743, 0.5547, 0.8474], ["O", 0.9985, 0.1613, 0.5866], ["Nd", 0.5033, 0.3391, 0.7457], ["O", 0.3789, 0.8713, 0.9827], ["Al", 0.1334, 0.6005, 0.5054], ["O", 0.5919, 0.2771, 0.6735], ["O", 0.8219, 0.1332, 0.6718], ["Nd", 0.9481, 0.4017, 0.6114], ["O", 0.2049, 0.0954, 0.6438], ["O", 0.8274, 0.8325, 0.7699], ["O", 0.4686, 0.078, 0.5872], ["O", 0.4885, 0.9154, 0.8061], ["O", 0.7305, 0.7277, 0.4872], ["Nd", 0.4734, 0.095, 0.664], ["O", 0.4374, 0.8822, 0.6379], ["O", 0.4821, 0.1551, 0.7822], ["O", 0.6194, 0.1331, 0.9817], ["O", 0.6734, 0.5113, 0.7435], ["Al", 0.8092, 0.7859, 0.8243], ["O", 0.5531, 0.8223, 0.8939], ["O", 0.9513, 0.4097, 0.5405], ["O", 0.8114, 0.7298, 0.9054], ["Al", 0.8196, 0.7178, 0.658], ["O", 0.5709, 0.7279, 0.9665], ["Nd", 0.747, 0.4507, 0.5186], ["O", 0.8538, 0.8724, 0.6676], ["O", 0.6562, 0.7013, 0.6588], ["O", 0.252, 0.5271, 0.5314], ["Al", 0.8223, 0.4941, 0.7221], ["O", 0.1916, 0.618, 0.6992], ["Al", 0.8265, 0.5607, 0.9021], ["Al", 0.3453, 0.5962, 0.7182], ["Al", 0.2681, 0.4354, 0.5763], ["Al", 0.1978, 0.1961, 0.6889], ["O", 0.1285, 0.0961, 0.8777], ["Al", 0.0727, 0.6359, 0.8509], ["Nd", 0.6479, 0.7288, 0.7399], ["O", 0.2279, 0.2273, 0.4762], ["O", 0.333, 0.5174, 0.7678], ["Nd", 0.1338, 0.367, 0.7653], ["O", 0.1093, 0.7499, 0.8892], ["O", 0.541, 0.5215, 0.4802], ["O", 0.3351, 0.9834, 0.7365], ["O", 0.444, 0.7157, 0.7055], ["O", 0.1719, 0.6894, 0.8054], ["O", 0.1097, 0.1369, 0.7312], ["O", 0.7267, 0.2505, 0.483], ["Al", 0.1515, 0.1668, 0.928], ["O", 0.0072, 0.1933, 0.9513], ["O", 0.9874, 0.5266, 0.8906], ["Nd", 0.2066, 0.8495, 0.6541], ["O", 0.8812, 0.8729, 0.4471], ["O", 0.7421, 0.2471, 0.7453], ["O", 0.0571, 0.5157, 0.4685], ["O", 0.0142, 0.3106, 0.8447], ["O", 0.3771, 0.4716, 0.6843], ["O", 0.9117, 0.6377, 0.6206], ["Nd", 0.8272, 0.0377, 0.7407], ["Al", 0.0975, 0.4026, 0.8803], ["O", 0.3511, 0.222, 0.702], ["O", 0.4359, 0.3032, 0.966], ["Nd", 0.5797, 0.4617, 0.6238], ["O", 0.7413, 0.3781, 0.5875], ["O", 0.9696, 0.9258, 0.8799], ["O", 0.1986, 0.2923, 0.5714], ["O", 0.4215, 0.2526, 0.8822], ["O", 0.1346, 0.6373, 0.9856], ["O", 0.4274, 0.3987, 0.5749], ["O", 0.6037, 0.9766, 0.7245], ["O", 0.0457, 0.6955, 0.5377], ["O", 0.3059, 0.516, 0.9476], ["O", 0.7599, 0.5308, 0.9509], ["Nd", 0.4413, 0.6474, 0.5385], ["Al", 0.1306, 0.9234, 0.863], ["O", 0.7336, 0.918, 0.8462], ["Nd", 0.1562, 0.8932, 0.5241], ["O", 0.3657, 0.8761, 0.4494], ["Al", 0.9641, 0.741, 0.582], ["O", 0.3247, 0.8338, 0.5619], ["O", 0.6549, 0.6093, 0.5584], ["Al", 0.2975, 0.5916, 0.8159], ["O", 0.2057, 0.2187, 0.8058], ["O", 0.8535, 0.647, 0.7075], ["O", 0.9731, 0.8102, 0.9663]]}, "structure_after_r2scan": {"lattice_angstrom": [[10.88, 0.0, 0.0], [0.0, 10.88, 0.0], [0.0, 0.0, 31.425]], "sites_fractional": [["Si", 0.9803, 0.9815, 0.4351], ["Si", 0.2752, 0.2767, 0.4306], ["Si", 0.987, 0.479, 0.426], ["Si", 0.2716, 0.7714, 0.431], ["Si", 0.4653, 0.9924, 0.4377], ["Si", 0.7707, 0.2749, 0.4353], ["Si", 0.4882, 0.4799, 0.4355], ["Si", 0.7739, 0.7707, 0.4403], ["Si", 0.129, 0.3728, 0.386], ["Si", 0.3728, 0.126, 0.3888], ["Si", 0.1235, 0.8772, 0.3905], ["Si", 0.3804, 0.6237, 0.3917], ["Si", 0.6287, 0.3769, 0.3906], ["Si", 0.8726, 0.1247, 0.3928], ["Si", 0.6221, 0.8792, 0.3984], ["Si", 0.8694, 0.6285, 0.3915], ["Si", 0.9988, 0.2451, 0.3463], ["Si", 0.2478, 0.0012, 0.346], ["Si", 0.9994, 0.7492, 0.3472], ["Si", 0.2534, 0.5043, 0.3459], ["Si", 0.5027, 0.2502, 0.3467], ["Si", 0.7459, 0.9984, 0.3492], ["Si", 0.5051, 0.7531, 0.3489], ["Si", 0.7493, 0.5026, 0.3464], ["Si", 0.125, 0.125, 0.3029], ["Si", 0.375, 0.375, 0.3029], ["Si", 0.125, 0.625, 0.3029], ["Si", 0.375, 0.875, 0.3029], ["Si", 0.625, 0.125, 0.3029], ["Si", 0.875, 0.375, 0.3029], ["Si", 0.625, 0.625, 0.3029], ["Si", 0.875, 0.875, 0.3029], ["Si", 0.0, 0.0, 0.2597], ["Si", 0.25, 0.25, 0.2597], ["Si", 0.0, 0.5, 0.2597], ["Si", 0.25, 0.75, 0.2597], ["Si", 0.5, 0.0, 0.2597], ["Si", 0.75, 0.25, 0.2597], ["Si", 0.5, 0.5, 0.2597], ["Si", 0.75, 0.75, 0.2597], ["Si", 0.125, 0.375, 0.2164], ["Si", 0.375, 0.125, 0.2164], ["Si", 0.125, 0.875, 0.2164], ["Si", 0.375, 0.625, 0.2164], ["Si", 0.625, 0.375, 0.2164], ["Si", 0.875, 0.125, 0.2164], ["Si", 0.625, 0.875, 0.2164], ["Si", 0.875, 0.625, 0.2164], ["Si", 0.0, 0.25, 0.1731], ["Si", 0.25, 0.0, 0.1731], ["Si", 0.0, 0.75, 0.1731], ["Si", 0.25, 0.5, 0.1731], ["Si", 0.5, 0.25, 0.1731], ["Si", 0.75, 0.0, 0.1731], ["Si", 0.5, 0.75, 0.1731], ["Si", 0.75, 0.5, 0.1731], ["Si", 0.125, 0.125, 0.1298], ["Si", 0.375, 0.375, 0.1298], ["Si", 0.125, 0.625, 0.1298], ["Si", 0.375, 0.875, 0.1298], ["Si", 0.625, 0.125, 0.1298], ["Si", 0.875, 0.375, 0.1298], ["Si", 0.625, 0.625, 0.1298], ["Si", 0.875, 0.875, 0.1298], ["Si", 0.9973, 0.0003, 0.0848], ["Si", 0.2494, 0.2509, 0.0841], ["Si", 0.0052, 0.4948, 0.0849], ["Si", 0.2507, 0.7505, 0.0869], ["Si", 0.4994, 0.0018, 0.0891], ["Si", 0.7479, 0.249, 0.085], ["Si", 0.5016, 0.4991, 0.0848], ["Si", 0.7522, 0.7486, 0.0851], ["Si", 0.1284, 0.3716, 0.0358], ["Si", 0.3801, 0.1217, 0.0443], ["Si", 0.1307, 0.879, 0.0431], ["Si", 0.3723, 0.6242, 0.0423], ["Si", 0.6272, 0.377, 0.0398], ["Si", 0.8634, 0.1155, 0.0395], ["Si", 0.6212, 0.8812, 0.0451], ["Si", 0.8798, 0.6212, 0.0422], ["Si", 0.9715, 0.2567, 0.9982], ["Si", 0.275, 0.9849, 0.9993], ["Si", 0.0259, 0.7331, 0.003], ["Si", 0.235, 0.5297, 0.9934], ["Si", 0.5109, 0.2341, 0.0001], ["Si", 0.7051, 0.0179, 0.9945], ["Si", 0.4789, 0.776, 0.0046], ["Si", 0.7792, 0.4779, 0.9972], ["Al", 0.6566, 0.8032, 0.9274], ["Nd", 0.8767, 0.9936, 0.6152], ["O", 0.9207, 0.6876, 0.823], ["O", 0.5742, 0.8364, 0.5526], ["O", 0.2175, 0.0719, 0.5495], ["O", 0.226, 0.0588, 0.9581], ["Al", 0.0366, 0.1668, 0.8334], ["Al", 0.499, 0.7285, 0.652], ["O", 0.1773, 0.4978, 0.6152], ["Al", 0.5322, 0.3102, 0.8621], ["Al", 0.451, 0.0028, 0.7547], ["O", 0.6682, 0.2253, 0.8606], ["Al", 0.1525, 0.147, 0.5926], ["Al", 0.7077, 0.7538, 0.5428], ["O", 0.059, 0.8648, 0.606], ["O", 0.4905, 0.4461, 0.8914], ["O", 0.5474, 0.3997, 0.8133], ["O", 0.0324, 0.0321, 0.4807], ["O", 0.4399, 0.6328, 0.6132], ["Nd", 0.7974, 0.0717, 0.8792], ["O", 0.0794, 0.8916, 0.7171], ["O", 0.9427, 0.4418, 0.7633], ["Nd", 0.3248, 0.0895, 0.8375], ["Al", 0.7454, 0.2607, 0.6874], ["Al", 0.2278, 0.4797, 0.6661], ["O", 0.162, 0.3413, 0.6845], ["O", 0.1867, 0.3165, 0.9144], ["O", 0.833, 0.8231, 0.5702], ["Al", 0.5618, 0.8442, 0.8358], ["O", 0.4813, 0.0677, 0.4813], ["Nd", 0.3436, 0.7416, 0.9098], ["Nd", 0.7819, 0.3408, 0.81], ["O", 0.1652, 0.4939, 0.8484], ["Nd", 0.0411, 0.2371, 0.5111], ["Nd", 0.0088, 0.7231, 0.752], ["O", 0.219, 0.7226, 0.4775], ["O", 0.2741, 0.9044, 0.8752], ["O", 0.8777, 0.3683, 0.9859], ["O", 0.8895, 0.3737, 0.4459], ["Al", 0.9481, 0.7937, 0.9095], ["O", 0.4068, 0.6295, 0.8447], ["Al", 0.1618, 0.9948, 0.7508], ["O", 0.7159, 0.5087, 0.859], ["O", 0.8517, 0.3777, 0.6786], ["O", 0.1292, 0.9676, 0.8052], ["O", 0.386, 0.3712, 0.4456], ["Al", 0.4567, 0.9125, 0.5794], ["Al", 0.36, 0.3686, 0.9203], ["O", 0.632, 0.7022, 0.8162], ["O", 0.7226, 0.9456, 0.9469], ["Nd", 0.3924, 0.194, 0.5298], ["O", 0.8917, 0.1247, 0.8111], ["Al", 0.5541, 0.5405, 0.847], ["O", 0.9915, 0.161, 0.5867], ["Nd", 0.4999, 0.3279, 0.7401], ["O", 0.3685, 0.8683, 0.9816], ["Al", 0.1358, 0.6038, 0.5054], ["O", 0.5982, 0.3, 0.6705], ["O", 0.7686, 0.1126, 0.666], ["Nd", 0.9499, 0.406, 0.6083], ["O", 0.1928, 0.0873, 0.6429], ["O", 0.8077, 0.8203, 0.7669], ["O", 0.4742, 0.0727, 0.585], ["O", 0.4617, 0.9215, 0.8035], ["O", 0.7424, 0.7193, 0.4881], ["Nd", 0.5266, 0.0927, 0.6567], ["O", 0.4492, 0.8791, 0.6376], ["O", 0.4376, 0.1534, 0.7769], ["O", 0.6131, 0.1323, 0.9809], ["O", 0.6883, 0.4873, 0.7443], ["Al", 0.7883, 0.7784, 0.8224], ["O", 0.536, 0.8218, 0.8898], ["O", 0.9535, 0.4105, 0.5378], ["O", 0.792, 0.7299, 0.901], ["Al", 0.8166, 0.7064, 0.6584], ["O", 0.5539, 0.7282, 0.9625], ["Nd", 0.7515, 0.4498, 0.5183], ["O", 0.8326, 0.8631, 0.6701], ["O", 0.6541, 0.677, 0.6596], ["O", 0.2559, 0.5315, 0.5313], ["Al", 0.8383, 0.4765, 0.7223], ["O", 0.193, 0.6172, 0.6988], ["Al", 0.8074, 0.559, 0.9007], ["Al", 0.3427, 0.5927, 0.7204], ["Al", 0.2669, 0.4334, 0.5747], ["Al", 0.2221, 0.1875, 0.6866], ["O", 0.1134, 0.0893, 0.8774], ["Al", 0.0546, 0.6292, 0.8485], ["Nd", 0.6507, 0.6922, 0.7389], ["O", 0.2263, 0.2322, 0.4771], ["O", 0.323, 0.504, 0.7681], ["Nd", 0.1325, 0.3563, 0.7596], ["O", 0.0945, 0.7487, 0.885], ["O", 0.5407, 0.5262, 0.4809], ["O", 0.31, 0.9595, 0.7291], ["O", 0.4492, 0.7074, 0.7075], ["O", 0.1557, 0.6736, 0.8024], ["O", 0.1323, 0.1448, 0.7309], ["O", 0.7234, 0.2587, 0.4837], ["Al", 0.1397, 0.1611, 0.9279], ["O", 0.9994, 0.1875, 0.9531], ["O", 0.9692, 0.5321, 0.8906], ["Nd", 0.2161, 0.8704, 0.6605], ["O", 0.8825, 0.8731, 0.4482], ["O", 0.7256, 0.2311, 0.743], ["O", 0.0592, 0.5247, 0.4674], ["O", 0.97, 0.3003, 0.8585], ["O", 0.383, 0.4696, 0.6861], ["O", 0.912, 0.6317, 0.6205], ["Nd", 0.788, 0.0171, 0.7365], ["Al", 0.0742, 0.4005, 0.8837], ["O", 0.3807, 0.1946, 0.6917], ["O", 0.4277, 0.2953, 0.9641], ["Nd", 0.5765, 0.462, 0.6195], ["O", 0.7473, 0.3837, 0.5875], ["O", 0.9517, 0.9221, 0.8765], ["O", 0.1923, 0.2912, 0.5699], ["O", 0.3984, 0.2384, 0.8796], ["O", 0.1312, 0.638, 0.9832], ["O", 0.4254, 0.3903, 0.5733], ["O", 0.5837, 0.9818, 0.7226], ["O", 0.0502, 0.6987, 0.5391], ["O", 0.2998, 0.5126, 0.9463], ["O", 0.7477, 0.532, 0.9507], ["Nd", 0.4438, 0.6484, 0.5384], ["Al", 0.1154, 0.9173, 0.861], ["O", 0.7113, 0.9151, 0.8403], ["Nd", 0.158, 0.8889, 0.5248], ["O", 0.3648, 0.8801, 0.4489], ["Al", 0.9699, 0.7395, 0.5841], ["O", 0.3304, 0.833, 0.5587], ["O", 0.6542, 0.6058, 0.5586], ["Al", 0.2788, 0.576, 0.8166], ["O", 0.1704, 0.2264, 0.8107], ["O", 0.8586, 0.6311, 0.7072], ["O", 0.9619, 0.8012, 0.9632]]}, "definitions": "The barrier for holes is the channel's valence edge less the insulator's, and that for electrons is the insulator's conduction edge less the channel's. By our own rule, the glass's valence edge passes over one filled level for every 20 anions, which in oxides usually puts it 0.2 to 0.7 eV under the highest, and with nitrogen can put it further. Its conduction edge passes over up to as many empty levels that are spread over fewer than ten atoms.", "run_times": ["r²SCAN and HSE06 on the channel's crystal in our DFT code (8 atoms): 26 s on 16 vCPUs (Intel Xeon).", "melt, quench and vibrations of the glass with PET-MAD, 6 runs (110 atoms): 1,708 to 1,842 s each on 4 vCPUs (Intel Xeon).", "r²SCAN relaxation of the glass in our DFT code, 6 runs (110 atoms): 166 to 825 s each on 16 vCPUs (AMD EPYC, Intel Xeon).", "levels of the glass in our DFT code, once with HSE06 and twice with dielectric-dependent PBE0, 6 runs (110 atoms): 182 to 276 s each on 16 vCPUs (AMD EPYC).", "melt and quench of the insulator on the channel with PET-MAD, 10 runs (224 atoms): 837 to 1,751 s each on 16 vCPUs (AMD EPYC).", "r²SCAN relaxation of the stack in our DFT code, 10 runs (224 atoms): 132 to 279 s each on 16 vCPUs (AMD EPYC, Intel Xeon)."]}